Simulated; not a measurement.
{"formula": "ScV3O9", "space_group": "C2/c", "property": "quasiparticle band gap", "method": {"name": "G₀W₀ from r²SCAN with the DFT code's correction for the incomplete basis, without phonons or spin–orbit coupling", "program": "The DFT code, with the basis correction from", "known_error": "In our tests on 28 compounds of Ti, V or Cr, G₀W₀ from r²SCAN with the basis correction and the self-energy's diagonal alone missed 9 measured band gaps by 0.3 eV on average (by 6% in the median) and by 0.9 at worst, and was too wide in 7 and too narrow in 2. It lay from 0.27 eV below to 2.61 eV above the 19 measured optical gaps, which excitons can lower, and differed from them by 32% in the median. Spin–orbit coupling was included in 24 of those tests."}, "notes": ["Excitons absorb light below this gap: by some tens of meV in a covalent semiconductor, by up to several tenths of an eV in an oxide, and by 1 to 4 eV where molecular ions or separate groups, such as NO₂⁻ or VO₄³⁻, hold them.", "Coordinates of k are in the reciprocal axes of the conventional cell."], "caution": "Some of these results are doubtful; see the notes after them.", "values": {"band_gap_eV": 4.53, "gap_type": "indirect, but nearly direct", "valence_top_at": "zone-boundary point k = (1, 0, 0)", "conduction_bottom_at": "Γ", "least_direct_gap_eV": 4.55, "least_direct_gap_at": "Γ", "numerical_error_eV": 0.25, "quasiparticle_weight_at_valence_top": 0.72, "quasiparticle_weight_at_conduction_bottom": 0.73, "gap_between_the_same_states_in_r²SCAN_eV": 2.98, "gap_between_the_same_states_with_bare_exchange_eV": 14.8}, "structure": {"cell": {"a": 14.39, "b": 7.134, "c": 10.293, "beta": 125.99}, "sites": [["Sc", "4c", 0.25, 0.25, 0], ["V", "4e", 0, 0.4683, 0.25], ["V", "8f", 0.1172, 0.1023, 0.1774], ["O", "4a", 0, 0, 0], ["O", "8f", 0.0698, 0.3236, 0.1935], ["O", "8f", 0.0976, 0.3986, 0.9019], ["O", "8f", 0.1575, 0.0309, 0.8341], ["O", "8f", 0.2251, 0.1281, 0.1627]], "relaxed_in": "r²SCAN", "starting_structure": "a calculated one from the Alexandria database"}, "ground_state": {"method": "r²SCAN", "program": "dft", "energy_above_hull_meV_per_atom": 0, "band_gap_eV": 2.97, "magnetic_order": "none"}, "notes_on_the_results": {"notes": ["Other k-points, in another valley or along a flat band, lie so near an edge in energy that whether the gap is direct is too close to tell. Taken at face value, the valence band is about as high at a point near k = (0, 0.33, 0) as at the zone-boundary point k = (1, 0, 0).", "In r²SCAN the valence-band top is at a point near k = (0, 0.36, 0), where G₀W₀'s band is too near its own top to tell which is higher.", "On 16 k-points, with the screening and the empty bands cut off at 100 eV, G₀W₀'s gap is an unconverged 4.83 eV between the final edge states. Extrapolating the mesh, from 8 and 16 points, changes that by −0.01 eV. The DFT code's own correction for the incomplete basis, taken from two further runs on that finer mesh, one without it and one with it and with the program's own choice of bands and screening cutoff, changes it by −0.29 eV. The numerical error is about ±0.25 eV, mostly from the basis. The basis's share of that error isn't measured for this crystal, but is taken as 40% of the correction, and at least 0.25 eV.", "The compact d levels of V converge very slowly with the basis in GW, so where they form a band edge, the gap rests on the DFT code's correction for that basis, and may be off by a few tenths of an eV. Its accuracy isn't established for V, where the error may be larger.", "As is usual, this G₀W₀ takes only the self-energy's diagonal, and linearises the quasiparticle equation. The weights Z are from the runs without the basis correction.", "The DFT code gives the quasiparticle levels and their correction for the basis, and our own scripts extrapolate them in k-points and interpolate them onto a denser mesh of k-points."]}, "run_times": {"this_property": ["G₀W₀@r²SCAN quasiparticle energies with their ground state, 2 runs (26 atoms, 1,075 bands, 100 eV screening cutoff): 36 s (2×2×2 k-mesh) and 52 s (16 k-points) on 16 vCPUs (AMD EPYC).", "r²SCAN single point with band energies (26 atoms, 24 k-points, bands at 3 k-points): 13 s on 4 vCPUs (AMD EPYC).", "G₀W₀@r²SCAN quasiparticle energies without the basis correction, with their ground state (26 atoms, 16 k-points, 1,075 bands, 100 eV screening cutoff): 2.2 min on 4 vCPUs (Intel Xeon).", "G₀W₀@r²SCAN quasiparticle energies with the basis correction, with their ground state (26 atoms, 16 k-points, 708 bands, 101 eV screening cutoff): 2.3 min on 4 vCPUs (Intel Xeon).", "Together these used 42 vCPU-minutes."]}}